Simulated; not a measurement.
{"formula": "CdO", "space_group": "P6_3/mmc", "property": "phonon spectrum", "method": {"name": "harmonic phonons by finite displacements in r²SCAN", "program": "The DFT code for the forces and phonopy 4.13 for the interpolation, with our own scripts for the force constants and sums", "known_error": "In our tests of r²SCAN on insulators without moments, the highest optical frequency at Γ, without any longitudinal shift, was typically 1.3% from the measured one (91 crystals) and the entropy at 298 K 1.2% (62), with nine in ten within about 6 and 4%, but one soft polar mode was 30% too low."}, "notes": ["The force constants are from frozen waves at 8 distinct wavevectors, on a superlattice that is at least 9 Å across.", "On a superlattice under 10 Å across the displacements may be off by 5% or more, since it has few of the long waves on which they rest.", "The sums over the modes are given whether or not the crystal survives to each temperature, and leave out anharmonicity and thermal expansion.", "An instability between the calculated wavevectors could be missed, as could a weak one to a uniform strain.", "The Debye temperature is that of a Debye spectrum with the same mean frequency, and can lie far from the usual one, which rests on the sound waves.", "The dispersion's lines are in the reciprocal axes of the conventional cell, and run from Γ up to the wave that doubles the primitive cell. A point with * is interpolated, which is least sure for the lowest branches, and can make a real mode imaginary. On a superlattice under 10 Å across, a low mode with * can be off by half or more, as one was in our test of HfVGe. Without the LO–TO splitting, its longitudinal modes may be too low at ζ = 0, and any interpolated point is less sure.", "The remaining notes are on the crystal's structure and ground state.", "The gap of an oxide of Zn, Cd, In or tetravalent Sn in r²SCAN is often half the real one."], "caution": "Some of these results are doubtful; see the notes after them.", "structure": {"cell": {"a": 3.866, "c": 4.733}, "sites": [["Cd", "2c", "1/3", "2/3", 0.25], ["O", "2d", "1/3", "2/3", 0.75]], "relaxed_in": "r²SCAN", "starting_structure": "a calculated one from the Open Quantum Materials Database"}, "values": {"has_imaginary_modes": false, "highest_frequency_cm-1": 482, "optical_frequencies_at_gamma_cm-1": [98, 98, 149, 241, 347, 347, 380, 383, 383], "frequencies_at_zone_boundary_cm-1": {"M": [34, 90, 115, 122, 152, 173, 294, 339, 360, 414, 441, 453], "A": [72, 72, 72, 72, 146, 146, 365, 365, 365, 365, 395, 395], "L": [89, 89, 107, 107, 192, 192, 251, 251, 389, 389, 461, 461]}, "dispersion_cm-1": {"(ζ, 0, 0)": {"ζ = 0": [0, 0, 0, 98, 98, 149, 241, 347, 347, 380, 383, 383], "ζ = 1/8*": [15, 29, 56, 98, 113, 147, 246, 351, 376, 387, 392, 402], "ζ = 1/4": [26, 57, 105, 107, 140, 140, 262, 353, 365, 400, 413, 471], "ζ = 3/8*": [32, 79, 115, 129, 140, 163, 282, 350, 356, 411, 427, 477], "ζ = 1/2": [34, 90, 115, 122, 152, 173, 294, 339, 360, 414, 441, 453]}, "(ζ, ζ, 0)": {"ζ = 0": [0, 0, 0, 98, 98, 149, 241, 347, 347, 380, 383, 383], "ζ = 1/6*": [41, 64, 109, 122, 137, 146, 268, 360, 366, 403, 418, 472], "ζ = 1/4": [58, 89, 123, 128, 149, 162, 293, 340, 371, 422, 431, 455], "ζ = 1/3*": [65, 107, 107, 130, 160, 160, 317, 317, 372, 434, 434, 434], "ζ = 1/2": [34, 90, 115, 122, 152, 173, 294, 339, 360, 414, 441, 453]}, "(0, 0, ζ)": {"ζ = 0": [0, 0, 0, 98, 98, 149, 241, 347, 347, 380, 383, 383], "ζ = 1/8*": [21, 21, 44, 96, 96, 156, 264, 349, 349, 382, 382, 384], "ζ = 1/4*": [40, 40, 84, 91, 91, 165, 315, 352, 352, 377, 377, 395], "ζ = 3/8*": [58, 58, 83, 83, 119, 162, 358, 358, 365, 372, 372, 403], "ζ = 1/2": [72, 72, 72, 72, 146, 146, 365, 365, 365, 365, 395, 395]}}, "density_of_states": {"bin_width_cm-1": 25, "percent_of_modes": [0, 3, 6, 10, 14, 4, 8, 5, 0, 2, 5, 4, 2, 2, 7, 6, 6, 6, 8, 0]}, "mean_frequency_cm-1": 244, "mean_frequency_by_element_cm-1": {"Cd": 128, "O": 360}, "debye_temperature_of_the_mean_frequency_K": 469, "widest_gap_cm-1": 32, "branch_groups": [{"branches": 6, "range_cm-1": [0, 193], "kinetic_energy_percent": {"Cd": 95}}, {"branches": 6, "range_cm-1": [225, 482], "kinetic_energy_percent": {"O": 95}}], "zero_point_energy_meV_per_atom": 45.4, "vibrational_free_energy_meV_per_atom": {"50 K": 45, "100 K": 42, "200 K": 26, "298 K": 2, "600 K": -114, "1000 K": -324}, "vibrational_entropy_J_per_K_mol_atoms": {"50 K": 3.2, "100 K": 9.2, "200 K": 19.9, "298 K": 28.0, "600 K": 44.1, "1000 K": 56.6}, "isochoric_heat_capacity_J_per_K_mol_atoms": {"50 K": 5.9, "100 K": 11.8, "200 K": 18.8, "298 K": 21.7, "600 K": 24.0, "1000 K": 24.6}, "isochoric_specific_heat_at_298_K_J_per_g_K": 0.337, "mean_on_site_force_constant_N_per_m": {"Cd": 141, "O": 131}, "rms_displacement_along_one_axis_at_298_K_Å": {"Cd": 0.096, "O": 0.1}, "rms_displacement_along_one_axis_at_0_K_Å": {"Cd": 0.039, "O": 0.059}, "rms_displacement_by_axis_at_298_K_Å": {"Cd": {"c": 0.083, "perpendicular to c": 0.101}, "O": {"c": 0.094, "perpendicular to c": 0.103}}}, "measured": ["Measured on CdO (NaCl structure, Fm-3m): Debye temperature 255 K (diffraction, neutral-atom scattering factors, X-ray Debye-Waller factors).", "Measured on CdO (cubic, Fm-3m): Debye temperature 415 K.", "Measured on CdO (NaCl structure, Fm-3m): Debye temperature 255 K (diffraction, divalent-ion scattering factors, X-ray Debye-Waller factors).", "Measured on CdO (B1, Fm-3m): heat capacity 43.43 J/(mol K) (298 K).", "Measured on CdO (Fm-3m): heat capacity 43.4 J/(mol K) (298.15 K, evaluated compilation).", "Measured on CdO (rocksalt, Fm-3m): highest zone-centre phonon 262 cm⁻¹ (infrared measurements).", "Measured on CdO (rock-salt): standard entropy 54.8 J/(mol K) (298 K).", "Measured on CdO (Fm-3m): standard entropy 55 J/(mol K) (298 K).", "Measured on CdO (fcc, Fm-3m): standard entropy 54.8 J/(mol K) (298 K)."], "ground_state": {"method": "r²SCAN", "program": "dft", "energy_above_hull_meV_per_atom": 48, "magnetic_order": "none"}, "notes_on_the_results": {"notes": ["With so small a gap the electrons are smeared by 0.15 eV, as a metal's are, which can put some of them across it.", "The band gap in r²SCAN is too small for Born charges, so the LO–TO splitting is left out near Γ, and the top of each band of modes may be too low. So may the highest frequency, and any gap between the bands may be too wide or not be real.", "The zone's boundary is listed only where a wave doubles the cell. The softest mode there has 90% of its kinetic energy on Cd and 10% on O, and moves the atoms mostly perpendicular to c. Cd moves furthest.", "The remaining notes are on the crystal's structure and ground state.", "The crystal lies 48 meV per atom above another structure of this formula, a measured one (COD 9006671) in space group Fm-3m."]}, "run_times": {"this_property": ["r²SCAN single point (4 atoms, 3,072 k-points): 14 s on 4 vCPUs (AMD EPYC).", "r²SCAN single point, 18 runs: from 19 s (4 atoms, 3,072 k-points) to 2.4 min (16 atoms, 768 k-points) on 16 vCPUs (AMD EPYC), summing to 19 min.", "phonopy, phonon spectrum and thermal properties from given force constants (4 atoms): 2 s on 4 vCPUs (AMD EPYC).", "phonopy, phonon density of states from given force constants (4 atoms): 2 s on 4 vCPUs (AMD EPYC).", "phonopy, phonon dispersion from given force constants (4 atoms): 2 s on 4 vCPUs (AMD EPYC).", "Together these used 5.0 vCPU-hours."]}}